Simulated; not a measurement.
{"formula": "Sr6BiAl(BO3)6", "space_group": "R-3", "property": "shifts of the vibrations at Γ with pressure", "method": {"name": "harmonic modes at Γ, from force constants by perturbation theory in r²SCAN, in cells with 2% less and more volume, with the shape and atoms relaxed", "program": "The DFT code, with our own scripts for the modes and their slopes", "known_error": "In our tests on 14 insulators without moments, half of 62 measured slopes, all under 10 cm⁻¹ per GPa, were met within 0.4, and nine in ten within 1.1."}, "notes": ["A Grüneisen parameter is −d ln ν/d ln V, and a slope is that times the frequency over the bulk modulus, both at zero pressure and 0 K.", "In our tests, two codes' Grüneisen parameters differed by up to 0.15 for lines above 170 cm⁻¹, and mostly by up to 0.4 for those from 90 to 150, and none under 90 was compared. For a line near 90 cm⁻¹ that pressure softens fast, they were −5.9 and −4.4.", "Polar modes are taken at their transverse frequencies.", "The vibrations are calculated without spin–orbit coupling, which can shift them with such heavy atoms.", "The remaining notes are on the crystal's structure and ground state.", "With spin–orbit coupling a gap in r²SCAN is usually too narrow, so it needn't be nearer the real one than the gap without."], "structure": {"cell": {"a": 12.234, "c": 9.146}, "sites": [["Sr", "18f", 0.0419, 0.472, 0.3039], ["Bi", "3a", 0, 0, 0], ["Al", "3b", 0, 0, 0.5], ["B", "18f", 0.0572, 0.1914, 0.2471], ["O", "18f", 0.0073, 0.2619, 0.1965], ["O", "18f", 0.0322, 0.866, 0.1572], ["O", "18f", 0.0386, 0.1485, 0.3896]], "relaxed_in": "r²SCAN", "starting_structure": "a calculated one from the Materials Cloud three-dimensional crystals database, as copied in the data set Massive Atomic Diversity"}, "values": {"highest_mode_slope_cm-1_per_GPa": 6.6, "highest_mode_gruneisen_parameter": 0.43, "least_gruneisen_parameter_of_modes_from_50_cm-1": -0.1, "modes": [{"frequency_cm-1": 83, "symmetry": "Eu", "allowed_in": "infrared", "gruneisen_parameter": 0.4, "slope_cm-1_per_GPa": 0.4, "kinetic_energy_and_motion": "Bi 54%, Sr 32%"}, {"frequency_cm-1": 85, "symmetry": "Au", "allowed_in": "infrared", "gruneisen_parameter": 4.3, "slope_cm-1_per_GPa": 4.2, "kinetic_energy_and_motion": "Sr 80%"}, {"frequency_cm-1": 87, "symmetry": "Ag", "allowed_in": "Raman", "gruneisen_parameter": 5.5, "slope_cm-1_per_GPa": 5.5, "kinetic_energy_and_motion": "Sr 80%, O 17%"}, {"frequency_cm-1": 99, "symmetry": "Au", "allowed_in": "infrared", "gruneisen_parameter": 2.5, "slope_cm-1_per_GPa": 2.8, "kinetic_energy_and_motion": "Bi 46%, Sr 36%, O 16%"}, {"frequency_cm-1": 101, "symmetry": "Eg", "allowed_in": "Raman", "gruneisen_parameter": 1.6, "slope_cm-1_per_GPa": 1.9, "kinetic_energy_and_motion": "Sr 96%"}, {"frequency_cm-1": 107, "symmetry": "Eu", "allowed_in": "infrared", "gruneisen_parameter": 1.2, "slope_cm-1_per_GPa": 1.4, "kinetic_energy_and_motion": "Sr 91%"}, {"frequency_cm-1": 110, "symmetry": "Ag", "allowed_in": "Raman", "gruneisen_parameter": 1.3, "slope_cm-1_per_GPa": 1.6, "kinetic_energy_and_motion": "Sr 75%, O 24%"}, {"frequency_cm-1": 134, "symmetry": "Eg", "allowed_in": "Raman", "gruneisen_parameter": 2.0, "slope_cm-1_per_GPa": 3.0, "kinetic_energy_and_motion": "Sr 93%"}, {"frequency_cm-1": 136, "symmetry": "Ag", "allowed_in": "Raman", "gruneisen_parameter": 2.0, "slope_cm-1_per_GPa": 3.1, "kinetic_energy_and_motion": "Sr 90%"}, {"frequency_cm-1": 145, "symmetry": "Eu", "allowed_in": "infrared", "gruneisen_parameter": 2.6, "slope_cm-1_per_GPa": 4.4, "kinetic_energy_and_motion": "Sr 53%, O 29%"}, {"frequency_cm-1": 146, "symmetry": "Au", "allowed_in": "infrared", "gruneisen_parameter": 2.8, "slope_cm-1_per_GPa": 4.7, "kinetic_energy_and_motion": "O 51%, Bi 21%, Sr 21%"}, {"frequency_cm-1": 161, "symmetry": "Ag", "allowed_in": "Raman", "gruneisen_parameter": 1.9, "slope_cm-1_per_GPa": 3.6, "kinetic_energy_and_motion": "O 69%, Sr 22%; shifts BO₃ groups"}, {"frequency_cm-1": 170, "symmetry": "Au", "allowed_in": "infrared", "gruneisen_parameter": 0.88, "slope_cm-1_per_GPa": 1.7, "kinetic_energy_and_motion": "Sr 75%, O 18%"}, {"frequency_cm-1": 172, "symmetry": "Eg", "allowed_in": "Raman", "gruneisen_parameter": 1.41, "slope_cm-1_per_GPa": 2.8, "kinetic_energy_and_motion": "Sr 89%"}, {"frequency_cm-1": 176, "symmetry": "Eu", "allowed_in": "infrared", "gruneisen_parameter": 2.53, "slope_cm-1_per_GPa": 5.1, "kinetic_energy_and_motion": "O 62%, Sr 27%"}, {"frequency_cm-1": 192, "symmetry": "Eg", "allowed_in": "Raman", "gruneisen_parameter": 1.39, "slope_cm-1_per_GPa": 3.1, "kinetic_energy_and_motion": "O 83%; shifts BO₃ groups"}, {"frequency_cm-1": 200, "symmetry": "Eu", "allowed_in": "infrared", "gruneisen_parameter": 1.65, "slope_cm-1_per_GPa": 3.8, "kinetic_energy_and_motion": "O 79%"}, {"frequency_cm-1": 207, "symmetry": "Au", "allowed_in": "infrared", "gruneisen_parameter": 1.7, "slope_cm-1_per_GPa": 4.0, "kinetic_energy_and_motion": "O 71%, Sr 18%"}, {"frequency_cm-1": 211, "symmetry": "Eu", "allowed_in": "infrared", "gruneisen_parameter": 2.55, "slope_cm-1_per_GPa": 6.2, "kinetic_energy_and_motion": "O 64%, Sr 23%"}, {"frequency_cm-1": 217, "symmetry": "Ag", "allowed_in": "Raman", "gruneisen_parameter": 1.96, "slope_cm-1_per_GPa": 4.9, "kinetic_energy_and_motion": "O 79%, Sr 17%; turns BO₃ groups"}, {"frequency_cm-1": 218, "symmetry": "Eg", "allowed_in": "Raman", "gruneisen_parameter": 1.73, "slope_cm-1_per_GPa": 4.3, "kinetic_energy_and_motion": "O 90%; turns BO₃ groups"}, {"frequency_cm-1": 225, "symmetry": "Au", "allowed_in": "infrared", "gruneisen_parameter": 2.57, "slope_cm-1_per_GPa": 6.6, "kinetic_energy_and_motion": "O 72%; shifts BO₃ groups"}, {"frequency_cm-1": 227, "symmetry": "Eg", "allowed_in": "Raman", "gruneisen_parameter": 1.26, "slope_cm-1_per_GPa": 3.3, "kinetic_energy_and_motion": "O 91%; turns BO₃ groups"}, {"frequency_cm-1": 232, "symmetry": "Ag", "allowed_in": "Raman", "gruneisen_parameter": 1.47, "slope_cm-1_per_GPa": 3.9, "kinetic_energy_and_motion": "O 85%"}, {"frequency_cm-1": 235, "symmetry": "Eu", "allowed_in": "infrared", "gruneisen_parameter": 2.42, "slope_cm-1_per_GPa": 6.5, "kinetic_energy_and_motion": "O 78%; turns BO₃ groups"}, {"frequency_cm-1": 257, "symmetry": "Au", "allowed_in": "infrared", "gruneisen_parameter": 2.5, "slope_cm-1_per_GPa": 7.4, "kinetic_energy_and_motion": "O 89%; turns BO₃ groups"}, {"frequency_cm-1": 259, "symmetry": "Eg", "allowed_in": "Raman", "gruneisen_parameter": 1.64, "slope_cm-1_per_GPa": 4.9, "kinetic_energy_and_motion": "O 79%, B 16%; shifts BO₃ groups"}, {"frequency_cm-1": 266, "symmetry": "Eu", "allowed_in": "infrared", "gruneisen_parameter": 1.45, "slope_cm-1_per_GPa": 4.4, "kinetic_energy_and_motion": "O 93%; turns BO₃ groups"}, {"frequency_cm-1": 295, "symmetry": "Au", "allowed_in": "infrared", "gruneisen_parameter": 1.16, "slope_cm-1_per_GPa": 3.9, "kinetic_energy_and_motion": "O 86%"}, {"frequency_cm-1": 297, "symmetry": "Ag", "allowed_in": "Raman", "gruneisen_parameter": 1.54, "slope_cm-1_per_GPa": 5.2, "kinetic_energy_and_motion": "O 81%; shifts BO₃ groups"}, {"frequency_cm-1": 322, "symmetry": "Eg", "allowed_in": "Raman", "gruneisen_parameter": 1.12, "slope_cm-1_per_GPa": 4.1, "kinetic_energy_and_motion": "O 87%; shifts BO₃ groups"}, {"frequency_cm-1": 329, "symmetry": "Eu", "allowed_in": "infrared", "gruneisen_parameter": 1.05, "slope_cm-1_per_GPa": 4.0, "kinetic_energy_and_motion": "O 84%; shifts BO₃ groups"}, {"frequency_cm-1": 339, "symmetry": "Ag", "allowed_in": "Raman", "gruneisen_parameter": 0.88, "slope_cm-1_per_GPa": 3.4, "kinetic_energy_and_motion": "O 88%"}, {"frequency_cm-1": 341, "symmetry": "Eg", "allowed_in": "Raman", "gruneisen_parameter": 2.01, "slope_cm-1_per_GPa": 7.8, "kinetic_energy_and_motion": "O 94%; turns BO₃ groups"}, {"frequency_cm-1": 349, "symmetry": "Au", "allowed_in": "infrared", "gruneisen_parameter": 1.21, "slope_cm-1_per_GPa": 4.8, "kinetic_energy_and_motion": "O 89%; turns BO₃ groups"}, {"frequency_cm-1": 395, "symmetry": "Au", "allowed_in": "infrared", "gruneisen_parameter": 0.69, "slope_cm-1_per_GPa": 3.1, "kinetic_energy_and_motion": "Al 74%, O 24%"}, {"frequency_cm-1": 418, "symmetry": "Ag", "allowed_in": "Raman", "gruneisen_parameter": 1.33, "slope_cm-1_per_GPa": 6.4, "kinetic_energy_and_motion": "O 90%; turns BO₃ groups"}, {"frequency_cm-1": 435, "symmetry": "Eu", "allowed_in": "infrared", "gruneisen_parameter": 0.84, "slope_cm-1_per_GPa": 4.2, "kinetic_energy_and_motion": "Al 75%, O 21%; stretches Al–O"}, {"frequency_cm-1": 584, "symmetry": "Eg", "allowed_in": "Raman", "gruneisen_parameter": 0.3, "slope_cm-1_per_GPa": 2.0, "kinetic_energy_and_motion": "O 91%; bends BO₃ groups"}, {"frequency_cm-1": 584, "symmetry": "Eu", "allowed_in": "infrared", "gruneisen_parameter": 0.31, "slope_cm-1_per_GPa": 2.1, "kinetic_energy_and_motion": "O 92%; bends BO₃ groups"}, {"frequency_cm-1": 588, "symmetry": "Ag", "allowed_in": "Raman", "gruneisen_parameter": 0.36, "slope_cm-1_per_GPa": 2.4, "kinetic_energy_and_motion": "O 93%; bends BO₃ groups"}, {"frequency_cm-1": 593, "symmetry": "Au", "allowed_in": "infrared", "gruneisen_parameter": 0.26, "slope_cm-1_per_GPa": 1.8, "kinetic_energy_and_motion": "O 92%; bends BO₃ groups"}, {"frequency_cm-1": 605, "symmetry": "Eg", "allowed_in": "Raman", "gruneisen_parameter": 0.38, "slope_cm-1_per_GPa": 2.6, "kinetic_energy_and_motion": "O 91%; bends BO₃ groups"}, {"frequency_cm-1": 605, "symmetry": "Au", "allowed_in": "infrared", "gruneisen_parameter": 0.42, "slope_cm-1_per_GPa": 2.9, "kinetic_energy_and_motion": "O 86%; bends BO₃ groups"}, {"frequency_cm-1": 615, "symmetry": "Ag", "allowed_in": "Raman", "gruneisen_parameter": 0.37, "slope_cm-1_per_GPa": 2.6, "kinetic_energy_and_motion": "O 86%; bends BO₃ groups"}, {"frequency_cm-1": 622, "symmetry": "Eu", "allowed_in": "infrared", "gruneisen_parameter": 0.42, "slope_cm-1_per_GPa": 3.0, "kinetic_energy_and_motion": "O 87%; bends BO₃ groups"}, {"frequency_cm-1": 745, "symmetry": "Eu", "allowed_in": "infrared", "gruneisen_parameter": -0.1, "slope_cm-1_per_GPa": -0.9, "kinetic_energy_and_motion": "B 80%, O 20%; bends BO₃ groups"}, {"frequency_cm-1": 750, "symmetry": "Au", "allowed_in": "infrared", "gruneisen_parameter": -0.08, "slope_cm-1_per_GPa": -0.7, "kinetic_energy_and_motion": "B 79%, O 20%; bends BO₃ groups"}, {"frequency_cm-1": 762, "symmetry": "Eg", "allowed_in": "Raman", "gruneisen_parameter": -0.03, "slope_cm-1_per_GPa": -0.2, "kinetic_energy_and_motion": "B 78%, O 22%; bends BO₃ groups"}, {"frequency_cm-1": 766, "symmetry": "Ag", "allowed_in": "Raman", "gruneisen_parameter": -0.01, "slope_cm-1_per_GPa": -0.1, "kinetic_energy_and_motion": "B 76%, O 24%; bends BO₃ groups"}, {"frequency_cm-1": 926, "symmetry": "Au", "allowed_in": "infrared", "gruneisen_parameter": 0.25, "slope_cm-1_per_GPa": 2.7, "kinetic_energy_and_motion": "O 97%; stretches B–O symmetrically"}, {"frequency_cm-1": 930, "symmetry": "Eg", "allowed_in": "Raman", "gruneisen_parameter": 0.28, "slope_cm-1_per_GPa": 3.0, "kinetic_energy_and_motion": "O 99%; stretches B–O symmetrically"}, {"frequency_cm-1": 938, "symmetry": "Eu", "allowed_in": "infrared", "gruneisen_parameter": 0.28, "slope_cm-1_per_GPa": 3.0, "kinetic_energy_and_motion": "O 97%; stretches B–O symmetrically"}, {"frequency_cm-1": 946, "symmetry": "Ag", "allowed_in": "Raman", "gruneisen_parameter": 0.26, "slope_cm-1_per_GPa": 2.9, "kinetic_energy_and_motion": "O 97%; stretches B–O symmetrically"}, {"frequency_cm-1": 1200, "symmetry": "Au", "allowed_in": "infrared", "gruneisen_parameter": 0.33, "slope_cm-1_per_GPa": 4.5, "kinetic_energy_and_motion": "B 76%, O 24%; stretches B–O antisymmetrically"}, {"frequency_cm-1": 1204, "symmetry": "Eg", "allowed_in": "Raman", "gruneisen_parameter": 0.37, "slope_cm-1_per_GPa": 5.1, "kinetic_energy_and_motion": "B 75%, O 25%; stretches B–O antisymmetrically"}, {"frequency_cm-1": 1210, "symmetry": "Eu", "allowed_in": "infrared", "gruneisen_parameter": 0.24, "slope_cm-1_per_GPa": 3.3, "kinetic_energy_and_motion": "B 74%, O 26%; stretches B–O antisymmetrically"}, {"frequency_cm-1": 1270, "symmetry": "Ag", "allowed_in": "Raman", "gruneisen_parameter": 0.19, "slope_cm-1_per_GPa": 2.7, "kinetic_energy_and_motion": "B 73%, O 27%; stretches B–O antisymmetrically"}, {"frequency_cm-1": 1291, "symmetry": "Eg", "allowed_in": "Raman", "gruneisen_parameter": 0.36, "slope_cm-1_per_GPa": 5.4, "kinetic_energy_and_motion": "B 73%, O 27%; stretches B–O antisymmetrically"}, {"frequency_cm-1": 1308, "symmetry": "Au", "allowed_in": "infrared", "gruneisen_parameter": 0.39, "slope_cm-1_per_GPa": 5.9, "kinetic_energy_and_motion": "B 73%, O 26%; stretches B–O antisymmetrically"}, {"frequency_cm-1": 1311, "symmetry": "Eu", "allowed_in": "infrared", "gruneisen_parameter": 0.49, "slope_cm-1_per_GPa": 7.4, "kinetic_energy_and_motion": "B 72%, O 28%; stretches B–O antisymmetrically"}, {"frequency_cm-1": 1343, "symmetry": "Ag", "allowed_in": "Raman", "gruneisen_parameter": 0.43, "slope_cm-1_per_GPa": 6.6, "kinetic_energy_and_motion": "B 69%, O 31%; stretches B–O antisymmetrically"}], "bulk_modulus_GPa": 87, "percent_change_of_axes_for_1_percent_of_volume": {"a": 0.41, "c": 0.18}}, "ground_state": {"method": "r²SCAN", "program": "dft", "energy_above_hull_meV_per_atom": 0, "magnetic_order": "none"}, "notes_on_the_results": {"notes": ["A separate calculation of its harmonic spectrum, by frozen waves, found no imaginary mode at its own wavevectors.", "The remaining notes are on the crystal's structure and ground state.", "Without spin–orbit coupling, a wide gap in r²SCAN of an oxide of Bi is typically within about 10% of the measured edge of absorption."]}, "run_times": {"this_property": ["r²SCAN relaxation in a fixed cell, 5 runs (32 atoms, 100 k-points): from 16 s (3 steps) to 30 s (6 steps) on 16 vCPUs (AMD EPYC), summing to 1.9 min.", "r²SCAN DFPT Γ-point phonons with their ground state, 3 runs (32 atoms, 3×3×3 k-mesh): 45 to 52 s each on 16 vCPUs (AMD EPYC), summing to 2.5 min.", "Together these used 70 vCPU-minutes."]}}